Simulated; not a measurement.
{"formula": "SrCaHf2O6", "space_group": "Pmc2_1", "property": "orbital make-up of the electronic states", "method": {"name": "r²SCAN, with Löwdin's projections of the states", "program": "our DFT code", "known_error": "In our tests on 61 crystals, our DFT code and VASP agreed within 0.05 eV on a centre and 1 point on a share nine times in ten, but another choice of orbitals often changes a share by 10 to 60% of itself, and typically moves a centre by 0.1 eV, or by 0.3 for an early metal's d and 0.7 for a metal's p."}, "notes": ["Our DFT code projects the states on free atoms' orbitals, made orthogonal by Löwdin's method, and our own script averages over energy, so counts and shares are approximate.", "A shell's centre is the mean energy of the middle 80% of its filled states, over all its element's atoms, and its marks are the means around their 10% and 90% points. Its count includes its share of the bonds, so a formally empty shell has one too.", "What a shell has below the lowest energy that is counted, as in the 2s bands of N, O and F, is left out, so its count can be short.", "Energies are from the valence-band top, and states are counted down to −12 eV. A shell may have gaps between its marks, so its centre is a mean and needn't be a level. Weight in a distant band can pull a mark far out, and the centre too.", "The shares of the highest filled and the lowest empty state are means over any states that are degenerate with them. Those within 0.3 eV can differ, since a flatter band nearby can outweigh that state.", "The rest of the states lies in shells that aren't named, such as most elements' outer s, or in no orbital, as between the atoms. Most metals' empty p shells aren't projected on, so their neighbours' counts and shares take in part of that weight.", "The empty d shells of Sr and Ca are projected on for the shares, and not for the counts.", "The d shells of Sr and Ca are wide enough to take in part of the neighbours' states, so their weight in the filled states can be too high.", "These states are calculated without spin–orbit coupling, which would split Hf 5d.", "The remaining notes are on the crystal's structure and ground state.", "The gap in r²SCAN is typically 20 to 30% too narrow, by our tests."], "structure": {"cell": {"a": 8.074, "b": 5.661, "c": 5.77}, "sites": [["Sr", "2a", 0, 0.2396, 0], ["Ca", "2b", 0.5, 0.2573, 0.0815], ["Hf", "4c", 0.2549, 0.2489, 0.5367], ["O", "2a", 0, 0.3242, 0.5529], ["O", "2b", 0.5, 0.1512, 0.4994], ["O", "4c", 0.2118, 0.0429, 0.244], ["O", "4c", 0.3031, 0.4548, 0.8301]], "relaxed_in": "r²SCAN", "starting_structure": "a calculated one from the Alexandria database"}, "values": {"filled_shells": {"Hf 5d": {"electrons_per_atom": 1.8, "centre_eV": -2.65, "lower_mark_eV": -3.6, "upper_mark_eV": -1.3}, "O 2p": {"electrons_per_atom": 5.1, "centre_eV": -1.6, "lower_mark_eV": -3.4, "upper_mark_eV": -0.3}}, "shares_within_0.3_eV_of_the_valence_band_top_percent": {"O 2p": 95, "Sr 4d": 1, "Ca 3d": 1, "Hf 5d": 1, "the rest": 2}, "shares_within_0.3_eV_of_the_conduction_band_bottom_percent": {"Hf 5d": 83, "Ca 3d": 6, "Sr 4d": 5, "O 2p": 4, "the rest": 1}, "shares_of_the_highest_filled_state_percent": {"O 2p": 96, "the rest": 3}, "shares_of_the_lowest_empty_state_percent": {"Hf 5d": 86, "Ca 3d": 6, "Sr 4d": 5, "O 2p": 4, "the rest": 1}}, "ground_state": {"method": "r²SCAN", "program": "our DFT code", "energy_above_hull_meV_per_atom": 10, "magnetic_order": "none"}, "run_times": {"this_property": ["Our DFT code, r²SCAN single point with density of states, 2 runs (20 atoms, 75 k-points, 700-point k-mesh for the density of states): 67 to 74 s each on 16 vCPUs (AMD EPYC).", "Of these, the runs added for the analysis of the shells (methods run: r²SCAN) used 18 vCPU-minutes.", "Of these, the runs added for the analysis of the band edges (methods run: r²SCAN) used 20 vCPU-minutes.", "A calculation may also rest on runs that weren't added for it."]}}